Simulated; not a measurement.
{"formula": "NaEuIrH6", "space_group": "F-43m", "property": "magnetocrystalline anisotropy and orbital moments", "method": {"name": "r²SCAN with spin–orbit coupling, by second variation with a local stand-in for r²SCAN's exchange–correlation kernel in the spins' response", "program": "dft", "known_error": "We haven't tested its orbital moments against measurements."}, "notes": ["The crystal and its order are cubic, so to second order in the coupling no direction is favoured. The fourth-order constant that is left isn't calculated.", "Orbital moments are means over a site's atoms, within atomic spheres, in second variation, and positive where parallel to the atom's spin.", "The finest k-mesh has 125 points, with 66 empty bands and a smearing of 0.05 eV.", "The remaining notes are on the crystal's structure and ground state.", "r²SCAN can make the volume of a compound of divalent Eu 5% too small.", "r²SCAN puts europium's filled 4f states too high, so the real gap may be much wider than r²SCAN's.", "With spin–orbit coupling a gap in r²SCAN is usually too narrow, so it needn't be nearer the real one than the gap without.", "r²SCAN can choose the wrong magnetic order, or give one to a crystal that really has none."], "structure": {"cell": {"a": 7.366}, "sites": [["Na", "4a", 0, 0, 0], ["Eu", "4b", 0.5, 0.5, 0.5], ["Ir", "4c", 0.25, 0.25, 0.25], ["H", "24g", 0.0227, 0.25, 0.25]], "relaxed_in": "r²SCAN", "starting_structure": "a calculated one, made by putting other elements into a structure from the Materials Project or the Crystallography Open Database and relaxing it with the learned potential PET-OMat"}, "values": {"anisotropy_constant_MJ_per_m3": null, "spin_magnetisation_T": 0.82, "orbital_moments_μB": {"spins along a": {"Eu": -0.085}}}, "ground_state": {"method": "r²SCAN", "program": "dft", "energy_above_hull_meV_per_atom": 0, "magnetic_order": "ferromagnetic"}, "notes_on_the_results": {"notes": ["Spin–orbit coupling is added to the collinear state by second variation. In r²SCAN the spin moments within atomic spheres are Eu 6.75 μB. Without spin–orbit coupling, and on a rough k-mesh, the gap is about 0.4 eV."]}, "run_times": {"this_property": ["r²SCAN single point with force-theorem magnetic anisotropy (9 atoms, 5×5×5 k-mesh, spin-polarised): 24 s on 4 vCPUs (Intel Xeon)."]}}